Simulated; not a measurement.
{"formula": "La2AgGa7", "space_group": "P4mm", "property": "plasma frequency and Fermi velocity", "method": {"name": "r²SCAN", "program": "The DFT code and BoltzTraP2 26.3.1", "known_error": "In our tests on 28 metals, its plasma frequencies missed the measured ones by 13% in the median and were mostly too high, most of all in the magnets Fe and FeSn, at 1.7 and 2.6 times the measured."}, "notes": ["BoltzTraP2 interpolated the bands from 12090 irreducible k-points. The sums over the Fermi surface are at 300 K, without spin–orbit coupling. The plasma frequency is Drude's, unscreened. All electrons are taken to have one mean free path λ, which isn't calculated. Correlations that make electrons heavier are left out."], "structure": {"cell": {"a": 4.415, "c": 10.538}, "sites": [["La", "1a", 0, 0, 0], ["La", "1b", 0.5, 0.5, 0.4969], ["Ag", "1a", 0, 0, 0.6242], ["Ga", "1a", 0, 0, 0.3847], ["Ga", "1b", 0.5, 0.5, 0.1209], ["Ga", "1b", 0.5, 0.5, 0.8864], ["Ga", "2c", 0.5, 0, 0.2504], ["Ga", "2c", 0.5, 0, 0.7536]], "relaxed_in": "r²SCAN", "starting_structure": "a guess, made by putting other elements into another crystal's structure, and relaxing or resizing it with learned potentials"}, "values": {"plasma_frequency_eV": 3.31, "rms_fermi_velocity_1e5_m_per_s": 5.81, "resistivity_times_mean_free_path_1e-16_ohm_m2": 28.7, "lowest_plasma_frequency_eV": 2.17, "highest_plasma_frequency_eV": 3.75, "resistivity_times_mean_free_path_along_best_axis_1e-16_ohm_m2": 23.4, "resistivity_times_mean_free_path_along_worst_axis_1e-16_ohm_m2": 52.4}, "ground_state": {"method": "r²SCAN", "program": "dft", "energy_above_hull_meV_per_atom": 6, "magnetic_order": "none"}, "notes_on_the_results": {"notes": ["The plasma frequency is 3.75 eV in the ab plane and 2.17 along c, with a root mean square of 3.31. On their own k-mesh, these sums have 0.26 states per eV and atom at the Fermi level.", "The resistivity times λ is 23.4 × 10⁻¹⁶ Ω m² in the ab plane and 52.4 along c, with a harmonic mean of 28.7.", "The remaining notes are on the crystal's structure and ground state.", "The crystal lies 6 meV per atom above another structure of this formula, one from OQMD in space group P-4m2."]}, "run_times": {"this_property": ["r²SCAN single point with band energies (10 atoms, 256 k-points, bands at 50 k-points): 25 s on 4 vCPUs (AMD EPYC).", "r²SCAN single point with band energies, 19 runs (10 atoms, 256 k-points): from 15 s (bands at 105 k-points) to 87 s (bands at 2,015 k-points) on 16 vCPUs (AMD EPYC), summing to 16 min.", "BoltzTraP2, band interpolation and Boltzmann transport, 5 runs (10 atoms): from 4 s (5 bands, 50 irreducible k-points) to 21 s (6 bands, 1,650 irreducible k-points) on 4 vCPUs, summing to 44 s.", "BoltzTraP2, band interpolation and Boltzmann transport, 2 runs (10 atoms, 6 bands): 2.0 min (4,464 irreducible k-points) and 15 min (12,090 irreducible k-points) on 32 vCPUs.", "Together these used 13 vCPU-hours."]}}